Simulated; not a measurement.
{"formula": "Ni5CuSi3", "space_group": "P6_3/mcm", "property": "electric field gradients and quadrupole couplings", "method": {"name": "r²SCAN", "program": "our DFT code", "known_error": "In our tests on 74 crystals, 83 quadrupole couplings of various elements lay typically 10% from the measured ones, and within 25% four times in five, though small ones can be far off."}, "notes": ["The gradients are for atoms at rest. Vzz is the tensor's principal value of largest size. A coupling is the size of eQVzz/h, for the isotope's tabulated quadrupole moment Q (Stone, IAEA, INDC(NDS)-0833, 2021). A site's number counts its element's sites in the structure's order."], "caution": "Some of these results are doubtful; see the notes after them.", "values": {"sites": {"Ni1": {"Vzz_1e21_V_per_m2": -2.63, "asymmetry": 0.0, "isotope": "61Ni", "quadrupole_coupling_size_MHz": 10.3, "highest_NQR_line_MHz": 5.14}, "Ni2": {"Vzz_1e21_V_per_m2": -0.84, "asymmetry": 0.33, "isotope": "61Ni", "quadrupole_coupling_size_MHz": 3.28, "highest_NQR_line_MHz": 1.67}, "Cu": {"Vzz_1e21_V_per_m2": -1.71, "asymmetry": 0.0, "Vzz_axis": "along c (towards a neighbouring Cu)", "isotope": "63Cu", "quadrupole_coupling_size_MHz": 9.1, "highest_NQR_line_MHz": 4.55}, "Si": {"Vzz_1e21_V_per_m2": 3.41, "asymmetry": 0.12}}}, "structure": {"cell": {"a": 6.753, "c": 4.927}, "sites": [["Ni", "4d", "1/3", "2/3", 0], ["Ni", "6g", 0.3159, 0, 0.25], ["Cu", "2b", 0, 0, 0], ["Si", "6g", 0.6455, 0, 0.25]], "relaxed_in": "r²SCAN", "starting_structure": "a calculated one from the Alexandria database"}, "ground_state": {"method": "r²SCAN", "program": "our DFT code", "energy_above_hull_meV_per_atom": 37, "magnetic_order": "none"}, "notes_on_the_results": {"notes": ["By Löwdin's projections, Cu's d orbitals hold 9.72 electrons, and dxy + dx²−y² − (dxz + dyz)/2 − dz² is 0.00, with z along the axis of Vzz. These counts move charge from anions to cations, so they compare only between sites with like neighbours, and to about 0.03 electron. A positive imbalance makes Vzz more positive, but uneven p orbitals, which aren't counted, often outweigh it.", "The gradient at Ni1 and Ni2 is less sure than the known error says. In our repeats of gradients over 0.3 × 10²¹ V/m² that passed our other checks, our DFT code's and VASP's sizes differed by over a quarter at 17 of 48 sites of Ni and 12 of 44 of Ir, against 4% of all others.", "At Ni1, Ni2 and Si, a coarser mesh of k-points may change the gradient by up to a quarter, or by 0.04 × 10²¹ V/m² where it is small."]}, "run_times": {"this_property": ["Our DFT code, r²SCAN single point with electric field gradients (18 atoms, 1,300 k-points): 23 s on 16 vCPUs (AMD EPYC).", "Our DFT code, r²SCAN single point with electric field gradients (18 atoms, 640 k-points): 32 s on 4 vCPUs (AMD EPYC).", "Our DFT code, r²SCAN single point (18 atoms, 640 k-points): 58 s on 4 vCPUs (AMD EPYC).", "Together these used 12 vCPU-minutes."]}}